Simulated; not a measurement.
{"formula": "Ga27As25N2", "space_group": "P1", "property": "orbital make-up of the electronic states", "method": {"name": "r²SCAN, with Löwdin's projections of the states", "program": "our DFT code", "known_error": "In our tests on 61 crystals, our DFT code and VASP agreed within 0.05 eV on a centre and 1 point on a share nine times in ten, but another choice of orbitals often changes a share by 10 to 60% of itself, and typically moves a centre by 0.1 eV, or by 0.3 for an early metal's d and 0.7 for a metal's p."}, "notes": ["Our DFT code projects the states on free atoms' orbitals, made orthogonal by Löwdin's method, and our own script averages over energy, so counts and shares are approximate.", "A shell's centre is the mean energy of the middle 80% of its filled states, over all its element's atoms, and its marks are the means around their 10% and 90% points. Its count includes its share of the bonds, so a formally empty shell has one too.", "Energies are from the valence-band top, and states are counted down to −12 eV, or −17 for Ga 4s and As 4s. A shell may have gaps between its marks, so its centre is a mean and needn't be a level. Weight in a distant band can pull a mark far out, and the centre too.", "The shares of the highest filled and the lowest empty state are means over any states that are degenerate with them. Those within 0.3 eV can differ, since a flatter band nearby can outweigh that state.", "The rest of the states lies in shells that aren't named, such as most elements' outer s, or in no orbital, as between the atoms."], "caution": "Some of these results are doubtful; see the notes after them.", "structure": {"cell": {"a": 6.827, "b": 11.843, "c": 16.241, "alpha": 108.83, "beta": 94.22, "gamma": 106.66}, "sites": [["Ga", "1a", 0, 0, 0], ["Ga", "1a", 0.005, 0.7771, 0.5766], ["Ga", "1a", 0.0441, 0.2537, 0.4523], ["Ga", "1a", 0.0699, 0.5144, 0.889], ["Ga", "1a", 0.1243, 0.7805, 0.3456], ["Ga", "1a", 0.1499, 0.0234, 0.7582], ["Ga", "1a", 0.1917, 0.2962, 0.2286], ["Ga", "1a", 0.2126, 0.5562, 0.6735], ["Ga", "1a", 0.2591, 0.812, 0.1152], ["Ga", "1a", 0.3182, 0.0823, 0.5838], ["Ga", "1a", 0.3308, 0.3274, 0.9962], ["Ga", "1a", 0.3931, 0.5933, 0.4576], ["Ga", "1a", 0.4009, 0.8521, 0.8919], ["Ga", "1a", 0.4479, 0.1089, 0.3432], ["Ga", "1a", 0.4815, 0.3498, 0.7583], ["Ga", "1a", 0.505, 0.9001, 0.6687], ["Ga", "1a", 0.5244, 0.6267, 0.2271], ["Ga", "1a", 0.5962, 0.1507, 0.1204], ["Ga", "1a", 0.6149, 0.3805, 0.5745], ["Ga", "1a", 0.6612, 0.6576, 0.997], ["Ga", "1a", 0.7141, 0.9264, 0.4518], ["Ga", "1a", 0.7398, 0.1815, 0.8907], ["Ga", "1a", 0.7899, 0.4508, 0.3529], ["Ga", "1a", 0.8084, 0.7045, 0.7774], ["Ga", "1a", 0.8335, 0.2269, 0.6674], ["Ga", "1a", 0.8549, 0.9579, 0.2239], ["Ga", "1a", 0.9289, 0.4808, 0.1194], ["As", "1a", 0.0148, 0.3787, 0.9766], ["As", "1a", 0.0763, 0.6492, 0.4355], ["As", "1a", 0.0883, 0.9002, 0.8571], ["As", "1a", 0.1325, 0.1536, 0.3103], ["As", "1a", 0.1541, 0.406, 0.748], ["As", "1a", 0.2092, 0.6773, 0.203], ["As", "1a", 0.2795, 0.1946, 0.0863], ["As", "1a", 0.3216, 0.4477, 0.5386], ["As", "1a", 0.3472, 0.7101, 0.9742], ["As", "1a", 0.3971, 0.9792, 0.4354], ["As", "1a", 0.4203, 0.222, 0.8521], ["As", "1a", 0.4722, 0.4912, 0.3146], ["As", "1a", 0.4891, 0.755, 0.7508], ["As", "1a", 0.5375, 0.0068, 0.2018], ["As", "1a", 0.6102, 0.5227, 0.0847], ["As", "1a", 0.6573, 0.7968, 0.542], ["As", "1a", 0.6817, 0.0472, 0.9783], ["As", "1a", 0.7248, 0.3015, 0.4318], ["As", "1a", 0.7456, 0.5539, 0.8536], ["As", "1a", 0.8043, 0.8224, 0.3113], ["As", "1a", 0.819, 0.0811, 0.747], ["As", "1a", 0.8753, 0.3468, 0.2084], ["As", "1a", 0.8992, 0.5998, 0.6399], ["As", "1a", 0.942, 0.8552, 0.0813], ["As", "1a", 0.9883, 0.1222, 0.5424], ["N", "1a", 0.2452, 0.9448, 0.6452], ["N", "1a", 0.5618, 0.2589, 0.6445]], "relaxed_in": "r²SCAN", "starting_structure": "a calculated one from the Open Quantum Materials Database"}, "values": {"filled_shells": {"Ga 4s": {"electrons_per_atom": 1.0, "centre_eV": -7.06, "lower_mark_eV": -12.0, "upper_mark_eV": -3.6}, "Ga 4p": {"electrons_per_atom": 1.7, "centre_eV": -4.21, "lower_mark_eV": -11.1, "upper_mark_eV": -1.3}, "As 4s": {"electrons_per_atom": 1.4, "centre_eV": -11.02, "lower_mark_eV": -12.8, "upper_mark_eV": -6.5}, "As 4p": {"electrons_per_atom": 3.6, "centre_eV": -3.04, "lower_mark_eV": -6.5, "upper_mark_eV": -1.0}, "N 2p": {"electrons_per_atom": 4.1, "centre_eV": -4.28, "lower_mark_eV": -6.8, "upper_mark_eV": -2.0}}, "shares_within_0.3_eV_of_the_valence_band_top_percent": {"As 4p": 80, "Ga 4p": 15, "N 2p": 2, "Ga 4s": 1, "the rest": 2}, "shares_within_0.3_eV_of_the_conduction_band_bottom_percent": {"Ga 4s": 37, "As 4p": 19, "Ga 4p": 16, "As 4s": 16, "N 2p": 1, "the rest": 10}, "shares_of_the_highest_filled_state_percent": {"As 4p": 84, "Ga 4p": 12, "N 2p": 2, "the rest": 2}, "shares_of_the_lowest_empty_state_percent": {"Ga 4s": 47, "As 4s": 23, "Ga 4p": 12, "As 4p": 9, "the rest": 10}}, "ground_state": {"method": "r²SCAN", "program": "our DFT code", "energy_above_hull_meV_per_atom": 58, "magnetic_order": "none"}, "notes_on_the_results": {"notes": ["What a shell has below the lowest energy that is counted, as in the 2s bands of N, O and F, is left out, so its count can be short. That limit may run through a band here, so the marks and centres of Ga 4p may depend on it.", "At the conduction-band bottom the band is so light that few k-points lie near it, so the shares within 0.3 eV of it may be off by 10 points.", "The remaining notes are on the crystal's structure and ground state.", "In r²SCAN, a gap as narrow as this crystal's is often half the real one, or less."]}, "run_times": {"this_property": ["Our DFT code, r²SCAN single point with density of states (54 atoms, 45 k-points, 216-point k-mesh for the density of states): 45 min on 16 vCPUs (Intel Xeon)."]}}